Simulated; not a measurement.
{"formula": "CrSbPoO6", "space_group": "P-31c", "property": "orbital make-up of the electronic states", "method": {"name": "r²SCAN+U (U = 1 eV on Cr), with Löwdin's projections of the states", "program": "our DFT code", "known_error": "In our tests on eleven compounds of Cr to Ni, VASP's U, which acts on other orbitals than our DFT code's, gave the d states 1 to 9 points more of the valence edge, in one made the lowest empty state another band's, and moved the d states' centre up by up to 0.4 eV and the anion's p down by up to 0.6 in the five where those were compared, while another choice of orbitals often changes a share by 10 to 60% of itself."}, "notes": ["Our DFT code projects the states on free atoms' orbitals, made orthogonal by Löwdin's method, and our own script averages over energy, so counts and shares are approximate.", "A shell's centre is the mean energy of the middle 80% of its filled states, over all its element's atoms, and its marks are the means around their 10% and 90% points. Its count includes its share of the bonds, so a formally empty shell has one too.", "What a shell has below the lowest energy that is counted, as in the 2s bands of N, O and F, is left out, so its count can be short.", "Energies are from the valence-band top, and states are counted down to −12 eV, or −17 for Sb 5s. A shell may have gaps between its marks, so its centre is a mean and needn't be a level. Weight in a distant band can pull a mark far out, and the centre too.", "The U lowers the filled states of the shell that it acts on and raises the empty ones, so these figures depend on its size.", "The shares of the highest filled and the lowest empty state are means over any states that are degenerate with them. Those within 0.3 eV can differ, since a flatter band nearby can outweigh that state.", "The rest of the states lies in shells that aren't named, such as most elements' outer s, or in no orbital, as between the atoms. Most metals' empty p shells aren't projected on, so their neighbours' counts and shares take in part of that weight.", "These states are calculated without spin–orbit coupling, which would split Po 6p and Sb 5p.", "The remaining notes are on the crystal's structure and ground state.", "Nearly all the compounds of Po from which the hull is built are copies of like elements' compounds, so a missing competing phase is likelier than usual.", "Without spin–orbit coupling, the gap in r²SCAN+U of a compound of Pb, Bi or Po can be far wider than the real one, as it is in PbTe and Bi₂Te₃.", "With spin–orbit coupling a gap in r²SCAN+U is usually too narrow, so it needn't be nearer the real one than the gap without.", "r²SCAN+U can choose the wrong magnetic order, or give one to a crystal that really has none."], "caution": "The crystal's structure or ground state is in some doubt; see the notes after the results.", "structure": {"cell": {"a": 5.188, "c": 9.496}, "sites": [["Cr", "2c", "1/3", "2/3", 0.25], ["Sb", "2d", "2/3", "1/3", 0.25], ["Po", "2b", 0, 0, 0], ["O", "12i", -0.0002, 0.3577, 0.1366]], "relaxed_in": "r²SCAN+U (U = 1 eV on Cr)", "starting_structure": "a guess, made by putting other elements into another crystal's structure, with its cell estimated from like compounds, by learned potentials and a fit to DFT's volumes"}, "values": {"filled_shells": {"Cr 3d": {"electrons_per_atom": 4.0, "centre_eV": -2.02, "lower_mark_eV": -5.2, "upper_mark_eV": -0.2}, "Sb 5s": {"electrons_per_atom": 0.7, "centre_eV": -8.49, "lower_mark_eV": -9.6, "upper_mark_eV": -5.0}, "Sb 5p": {"electrons_per_atom": 1.0, "centre_eV": -5.37, "lower_mark_eV": -6.5, "upper_mark_eV": -3.1}, "Po 6p": {"electrons_per_atom": 1.6, "centre_eV": -5.33, "lower_mark_eV": -7.2, "upper_mark_eV": -3.0}, "O 2p": {"electrons_per_atom": 5.0, "centre_eV": -3.28, "lower_mark_eV": -6.1, "upper_mark_eV": -1.2}}, "shares_within_0.3_eV_of_the_valence_band_top_percent": {"Cr 3d": 52, "O 2p": 42, "Po 6p": 1, "Sb 5s": 1, "Sb 5p": 1, "the rest": 4}, "shares_within_0.3_eV_of_the_conduction_band_bottom_percent": {"Po 6p": 34, "Cr 3d": 25, "O 2p": 13, "Sb 5s": 10, "Sb 5p": 1, "the rest": 17}, "shares_of_the_highest_filled_state_percent": {"Cr 3d": 47, "O 2p": 45, "Sb 5p": 1, "the rest": 7}, "shares_of_the_lowest_empty_state_percent": {"Po 6p": 36, "Cr 3d": 23, "Sb 5s": 11, "O 2p": 11, "Sb 5p": 1, "the rest": 18}}, "ground_state": {"method": "r²SCAN+U", "program": "our DFT code", "energy_above_hull_meV_per_atom": 17, "magnetic_order": "antiferromagnetic"}, "notes_on_the_results": {"notes": ["The remaining notes are on the crystal's structure and ground state.", "The ground state's band edges weren't searched for again with spin–orbit coupling, so its gap with that may be too wide."]}, "run_times": {"this_property": ["Our DFT code, r²SCAN+U single point with density of states (36 atoms, 45 k-points, 462-point k-mesh for the density of states, spin-polarised): 7.7 min on 16 vCPUs (Intel Xeon)."]}}